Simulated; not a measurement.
{"formula": "Tl2WCl6", "space_group": "I4/mmm", "property": "refractive index and optical absorption", "method": {"name": "r²SCAN+U+rVV10 by independent particles, moved to HSE06's gap, without excitons, local fields, phonons or spin–orbit coupling", "program": "dft", "known_error": "We have no test on magnets, and in our tests on 54 other crystals with direct gaps over 1.2 eV, it missed the refractive index measured below the gap by 3% on average."}, "notes": ["Those differ slightly, which adds to the error of any difference between the runs, and can by itself fail a check.", "Spin–orbit coupling, which is left out, may change the gap and this spectrum.", "The onsets share the error of HSE06's gap. In our one test on a magnet of a 4d or 5d metal HSE06's gap was about 2 eV wider than the measured one, and in 44 magnetic insulators of 3d metals it missed by 0.7 eV on average.", "The remaining notes are on the crystal's structure and ground state.", "The magnetic orders were compared without spin–orbit coupling, which is strong on W, and can change which is lowest.", "r²SCAN+U+rVV10 can choose the wrong magnetic order, or give one to a crystal that really has none.", "With a U, an order of the d orbitals can distort a crystal far more than it really does."], "caution": "The crystal's structure or ground state is in some doubt; see the notes after the results.", "values": {"refractive_index_at_long_wavelengths": 2.18, "electronic_permittivity": 4.77, "refractive_index_at_589_nm": 2.34, "refractive_index_at_589_nm_by_polarisation": {"across c": 2.39, "along c": 2.21}, "birefringence_at_long_wavelengths": 0.096, "birefringence_at_589_nm": 0.181, "abbe_number": null, "onset_of_direct_absorption_at_1_per_μm_eV": 2.58, "onset_above_band_gap_eV": 1.48, "onset_of_direct_absorption_at_10_per_μm_eV": 2.75, "direct_absorption_at_589_nm_per_μm": 0, "efficiency_of_an_ideal_solar_cell_0.5_μm_thick_by_direct_absorption_percent": 5.0}, "structure": {"cell": {"a": 6.8, "c": 10.164}, "sites": [["Tl", "4d", 0, 0.5, 0.25], ["W", "2a", 0, 0, 0], ["Cl", "4e", 0, 0, 0.239], ["Cl", "8h", 0.2467, 0.2467, 0]], "relaxed_in": "r²SCAN+U+rVV10 (U = 3 eV on W)", "starting_structure": "a calculated one from the Materials Project"}, "ground_state": {"method": "r²SCAN+U+rVV10", "program": "dft", "energy_above_hull_meV_per_atom": 0, "magnetic_order": "antiferromagnetic"}, "notes_on_the_results": {"notes": ["Every transition is moved down by 0.35 eV, which makes the least direct gap 1.34 eV, as in HSE06. The band gap in HSE06 is 1.10 eV, and without phonons nothing is absorbed between the two.", "The transition across r²SCAN+U+rVV10's least direct gap is forbidden or nearly so: its Kane energy 2|p|²/m is under 0.01 eV. The first transition at that point whose mean Kane energy is 1 eV or more lies 1.38 eV higher.", "Direct absorption that is under 1 per μm, but can still matter in a thick piece, begins at the least direct gap of 1.34 eV.", "Some polarisation reaches 1 per μm at 2.53 eV, and at 2.65 eV all of them do, a spread of 0.11 eV. By axis, it is first reached at 2.53 eV across c and 2.65 eV along c.", "Up to 8 eV, the mean ε₂, smoothed, has peaks of 1.7 at 2.9 eV and 8.0 at 6.5 eV.", "The mean index rises by 0.2163 from 656 to 486 nm, for an Abbe number of 6.2, which doesn't count, since the crystal absorbs at or near those wavelengths.", "Sunlight (AM1.5G) offers 44.2 mA/cm² above the band gap of 1.10 eV, of which a film 500 nm thick on a mirror, with no reflection at its front, absorbs 7.1 by direct transitions. With only the radiative loss of a perfect absorber with that gap, a film's efficiency would be 5.0%.", "In a magnet one shift for all transitions is crude, and those within an ion's own shell, which colour many such crystals, are missing. With Tl, spin–orbit coupling could lower the edge by as much as 1.2 eV. If p, d or f levels of Tl and W form a band edge, spin–orbit coupling mixes them, which can brighten a weak or forbidden transition, though not one that parity forbids, and can shrink the spread between polarisations.", "The remaining notes are on the crystal's structure and ground state.", "The crystal's relaxation began in space group Fm-3m with 9 atoms in the primitive cell, and didn't keep that symmetry.", "The gap in r²SCAN+U+rVV10 may be too narrow, but a U on Mo or W can also open a gap in a crystal that is really a metal."]}, "run_times": {"this_property": ["HSE06 single point with band energies (18 atoms, 18 k-points, bands at 7 k-points, spin-polarised): 50 s on 16 vCPUs (AMD EPYC).", "PBEsol+U single point, 2 runs (18 atoms, 8 k-points, spin-polarised): 8 s each on 4 vCPUs (AMD EPYC).", "PBEsol+U search for the lowest filling of the orbitals (18 atoms, 8 k-points, spin-polarised, light settings): 47 s on 4 vCPUs (AMD EPYC).", "HSE06 single point with band energies (18 atoms, 18 k-points, bands at 7 k-points, spin-polarised): 5.6 min on 16 vCPUs (AMD EPYC).", "r²SCAN+U+rVV10 single point with independent-particle optics, 2 runs (18 atoms, 108 k-points, spin-polarised): 42 s (1 k-point for the optics, 42 empty bands) and 14 min (95 empty bands) on 16 vCPUs (AMD EPYC).", "Together these used 5.6 vCPU-hours."]}}